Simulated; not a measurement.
{"formula": "Ti2Fe2CoIrGa2", "space_group": "P-4m2", "property": "magnetic ground state among collinear orders", "method": {"name": "r²SCAN", "program": "dft", "known_error": "On metals of V to Ni other than oxides and halides in our tests, it told rightly whether a magnet has a net moment or is an antiferromagnet in 82 of 96, made strong magnets' net moments 14% too large on average, and gave moments to 13 of 22 that have no magnetic order. Its competing phases and elements may have used any of our builds. Put on one zero, their energies agreed within 0.13 meV per atom in nine of ten, but about one magnetic run in fifty ended in another state."}, "notes": ["The moments are spins alone, and a site's is that within a sphere whose radius is about 0.4 of its atom's shortest bond.", "A label such as Fe2 counts that element's sites, in the structure's order.", "The values with spin–orbit coupling rest on a further run, with no atom moved and the spins started along c. All the others leave it out.", "r²SCAN puts the magnetic metals Cr, Fe and Co too low in energy beside many of their compounds, so one that has been made can seem unstable, most of all where that element is among its competing phases.", "Plain r²SCAN's moments in the antiferromagnetic metals that we tested were about right where the measured ones are large, but 1 to 2 μB too high where those are about 2 μB or less. Plain r²SCAN also gives moments, small or large, to many metals that have no magnetic order."], "caution": "Some of these results are doubtful; see the notes after them.", "structure": {"cell": {"a": 4.144, "c": 5.874}, "sites": [["Ti", "2g", 0, 0.5, 0.2433], ["Fe", "1a", 0, 0, 0], ["Fe", "1c", 0.5, 0.5, 0.5], ["Co", "1b", 0.5, 0.5, 0], ["Ir", "1d", 0, 0, 0.5], ["Ga", "2g", 0, 0.5, 0.7595]], "relaxed_in": "r²SCAN", "starting_structure": "a calculated one from the Open Quantum Materials Database"}, "values": {"magnetic_order": "antiferromagnetic", "kind_of_order_is_decided_in_this_method": true, "net_moment_μB_per_formula_unit": 0.0, "site_moments_μB": {"Ti": [0.04, -0.04, 0.0], "Fe2": [0.72, -0.72], "Co": [0.31, -0.31]}, "with_spin_orbit": {"sizes_of_spin_moments_μB": {"Fe": {"from": 0.0, "to": 0.72}, "Co": 0.31}}, "without_it_on_the_same_k_points": {"sizes_of_spin_moments_μB": {"Fe": {"from": 0.0, "to": 0.72}, "Co": 0.3}}, "list_of_orders": [{"order": "the ground state's order (spins opposed in half of the Co–Fe2 pairs at 2.94 Å and half of the Fe2–Fe2 pairs at 4.14 Å)", "energy_meV_per_magnetic_atom": -7.3}, {"order": "spins opposed in all of the Co–Fe2 pairs at 2.94 Å and half of the Fe2–Fe2 pairs at 4.14 Å (0.5 μB on Fe and 0.2 μB on Co)", "energy_meV_per_magnetic_atom": -0.5}, {"order": "spins opposed in all of the Co–Fe2 pairs at 2.94 Å and none of the Fe2–Fe2 pairs at 4.14 Å (0.3 μB on Fe)", "energy_meV_per_magnetic_atom": 0}]}, "ground_state": {"method": "r²SCAN", "program": "dft", "energy_above_hull_meV_per_atom": 60}, "notes_on_the_results": {"notes": ["By their coarse meshes of k-points, the list's energies can be several meV off.", "Spins are opposed in half of the Fe2–Fe2 pairs at 4.14 Å and in all at 5.86 Å. The spins form alternating (101) layers, 3.4 Å apart. DFT often gives a metal weak moments that the real one lacks, so this one's may not be real.", "This is the lowest state found from 16 collinear starts. The list's distances and energies, per magnetic atom, are from rougher runs with fewer k-points, on the structure relaxed from parallel spins. With the full k-points, and relaxed only where that promised a gain, this state lies 7.5 meV per magnetic atom below the state that parallel spins led to. Relaxing this order promised next to no gain, so its structure is the one to which the parallel start relaxed. Some spins of a parallel start turned over by themselves, so there is no relaxed parallel state to compare with. The list leaves out the state without moments, which lies at +0.4. The atoms that count as magnetic here are half of the Fe."]}}